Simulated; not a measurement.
{"formula": "Cr2CoB2", "space_group": "Immm", "property": "Bader charges", "method": {"name": "r²SCAN, with Bader's analysis of the density", "program": "our DFT code", "known_error": "In our tests on over 100 crystals, our DFT code's and VASP's mean charges of an element differed by 0.01 e in the median, and by about 0.3 e at most, in perchlorates, where our DFT code's match a calculation with all the electrons."}, "notes": ["A Bader charge is not an oxidation state: in a salt it's usually smaller, and in an alloy it also counts how the atoms share the space.", "Our own script averages the atoms' charges, and gives any maximum of the density on a bond between two like atoms of a non-metal or metalloid to those atoms.", "Electrons between the atoms, as in an electride, count as an atom's unless the density has a maximum there.", "The remaining notes are on the crystal's structure and ground state.", "r²SCAN puts the magnetic metals Cr, Fe and Co too low in energy beside many of their compounds, so one that has been made can seem unstable, most of all where that element is among its competing phases.", "r²SCAN can give a metal moments that are too large, or that the real one lacks, and can choose the wrong order."], "structure": {"cell": {"a": 2.985, "b": 4.396, "c": 6.713}, "sites": [["Cr", "4i", 0, 0, 0.2988], ["Co", "2b", 0, 0.5, 0.5], ["B", "4g", 0, 0.3016, 0]], "relaxed_in": "r²SCAN", "starting_structure": "a guess, made by putting other elements into another crystal's structure, and relaxing or resizing it with learned potentials"}, "values": {"mean_charges_e": {"Cr": 0.92, "Co": -0.38, "B": -0.73}, "mean_basin_volumes_Å3": {"Cr": 8.9, "Co": 10.3, "B": 8.0}}, "ground_state": {"method": "r²SCAN", "program": "our DFT code", "energy_above_hull_meV_per_atom": 71, "magnetic_order": "antiferromagnetic"}, "run_times": {"this_property": ["Our DFT code, r²SCAN single point with Bader charges (5 atoms, 2,048 k-points, spin-polarised): 2.2 min on 4 vCPUs (AMD EPYC)."]}}